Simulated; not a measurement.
{"formula": "Mg4CdS5", "space_group": "I-4m2", "property": "point defect", "of": {"defect": "F on S's site", "site": ["S", "4f", 0, 0.5, 0.054]}, "method": {"name": "HSE06 supercell at one k-point, with the atoms held where r²SCAN left them after a search in PBEsol, and corrected for its size", "program": "VASP 6.6.1, with our DFT code for the band gap and the permittivities, and pydefect 0.10.1 for the correction", "known_error": "Twenty donors' levels were 0.13 eV from measured ones on average, but the eight deeper than 0.1 eV were 0.3 off and the worst 1.2."}, "notes": ["Only the nearest neighbours are listed, so longer bonds may be left out.", "The remaining notes are on the crystal's structure and ground state.", "The gap in r²SCAN is typically 20 to 30% too narrow, by our tests."], "caution": "Some of these results are doubtful; see the notes after them.", "structure": {"cell": {"a": 4.037, "c": 28.479}, "sites": [["Mg", "4e", 0, 0, 0.2009], ["Mg", "4e", 0, 0, 0.3974], ["Cd", "2a", 0, 0, 0], ["S", "2c", 0, 0.5, 0.25], ["S", "4f", 0, 0.5, 0.054], ["S", "4f", 0, 0.5, 0.6518]], "relaxed_in": "r²SCAN", "starting_structure": "a calculated one, made by putting other elements into a structure from the Materials Project or the Crystallography Open Database and relaxing it with the learned potential PET-OMat"}, "values": {"host_band_gap_eV": 3.74, "stable_charges": [1, -1], "transition_levels": [{"charges": "+1/-1", "above_valence_band_eV": 2.64, "below_conduction_band_eV": 1.1}]}, "ground_state": {"method": "r²SCAN", "program": "our DFT code", "energy_above_hull_meV_per_atom": 27, "magnetic_order": "none"}, "notes_on_the_results": {"notes": ["Charges from +1 to −1 were calculated, in a supercell of 90 atoms whose images lie 12.1 Å apart. There, at one mean-value k-point, away from Γ, VASP relaxed 14 defect structures with PBEsol, and then, with r²SCAN, the best at each charge that the defect held. A relaxation stops, often at its first step in the second functional, once it is predicted to gain under 4 meV more in the first or 8 meV in the second, and that gain is counted. One that runs out of steps may have up to 50 meV left. The size correction (after Kumagai and Oba) uses a static permittivity of 6.7 to 6.8 by axis. Of three sites it is on the one that is lowest at a charge of +1, by 0.50 and 0.52 eV in PBEsol. Its other charges were started only there, and on another site its levels may differ.", "VASP then ran HSE06 on three of the defect's structures and on the perfect cell, with the atoms held. Those are the states that were stable in r²SCAN or might become so, and the hybrid hasn't tested any other charge. The valence-band top is the perfect cell's highest level, moved by r²SCAN's step from its k-point to the true top, and the gap of 3.7 eV is HSE06's by our DFT code.", "As the Fermi level rises through the gap, the defect's charge goes from +1 to −1. (+1/−1) lies 2.64 eV above the valence-band top and 1.10 eV below the conduction-band bottom. It takes more than one electron at once (negative U), and there the charge 0 lies 0.23 eV higher.", "Counting from the valence-band top, the study from r²SCAN's energies, in the same gap, has (+1/−1) at 2.53 eV.", "At a charge of +1, it has 2 Mg at 1.94 Å, where S had 2 Mg at 2.45 Å and 2 Cd at 2.54 Å (of which 2 Cd are now 3.56 to 3.60 Å away), and lies 0.7 Å off the site. At a charge of −1, it has 2 Mg at 1.90 Å, where S had 2 Mg at 2.45 Å and 2 Cd at 2.54 Å (of which 2 Cd are now 3.27 to 3.32 Å away), and lies 1.5 Å off the site.", "HSE06 often makes so wide a gap too narrow, by a few tenths of an eV or, in the widest, by over 2 eV, so levels may lie further from one edge or both than is given, and one just inside the true gap may be missed.", "The remaining notes are on the crystal's structure and ground state.", "Another structure of this formula, one from Alexandria in space group P3m1, lies 6 meV per atom below the crystal."]}, "run_times": {"this_property": ["Our DFT code, r²SCAN single point (10 atoms, 49 k-points): 7 s on 4 vCPUs (AMD EPYC).", "Our DFT code, HSE06 single point (10 atoms, 25 k-points): 17 s on 16 vCPUs (AMD EPYC).", "Our DFT code, r²SCAN single point with band energies (10 atoms, 81 k-points, bands at 4 k-points): 8 s on 4 vCPUs (AMD EPYC).", "Our DFT code, r²SCAN DFPT Γ-point phonons, permittivity and Born charges with their ground state (10 atoms, 49 k-points, further k-points of its own for the field's response): 24 s on 16 vCPUs (AMD EPYC).", "pydefect, finite-size charge corrections, 15 runs: 2 to 4 s each on 4 vCPUs, summing to 44 s.", "Its runs, timed or not, include those on the perfect crystal, and the semilocal search for the defect's structures."]}}